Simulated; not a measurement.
{"formula": "MnFeAlB2", "space_group": "Amm2", "property": "electric field gradients and quadrupole couplings", "method": {"name": "r²SCAN", "program": "dft", "known_error": "In our tests on 74 crystals, none a known magnet or with a U, 83 quadrupole couplings lay typically 10% from the measured ones, but small ones can be far off, and in four salts with nearly degenerate d orbitals Fe's Mössbauer splittings were mostly 1.6 to 3 times too large."}, "notes": ["The gradients are for atoms at rest. Vzz is the tensor's principal value of largest size. A coupling is the size of eQVzz/h, for the isotope's tabulated quadrupole moment Q (Stone, IAEA, INDC(NDS)-0833, 2021). A site's number counts its element's sites in the structure's order.", "The gradients are those of the magnetic state, whose order, uneven filling of the orbitals or slight distortion can give a site a gradient or an asymmetry that the structure's symmetry forbids. Where it makes a site's atoms differ, the largest is given. An NQR line leaves out the hyperfine field of that order, which would split it.", "The remaining notes are on the crystal's structure and ground state.", "r²SCAN puts the magnetic metals Cr, Fe and Co too low in energy beside many of their compounds, so one that has been made can seem unstable, most of all where that element is among its competing phases.", "r²SCAN can give a metal moments that are too large, or that the real one lacks, and can choose the wrong order."], "caution": "Some of these results are doubtful; see the notes after them.", "values": {"sites": {"Mn": {"Vzz_1e21_V_per_m2": -1.34, "asymmetry": 0.64, "isotope": "55Mn", "quadrupole_coupling_size_MHz": 10.7, "highest_NQR_line_MHz": 2.99}, "Fe": {"Vzz_1e21_V_per_m2": -0.64, "asymmetry": 0.44}, "Al": {"Vzz_1e21_V_per_m2": -0.9, "asymmetry": 0.03, "Vzz_axis": "along c (towards a neighbouring B)", "isotope": "27Al", "quadrupole_coupling_size_MHz": 3.2, "highest_NQR_line_MHz": 0.961}, "B1": {"Vzz_1e21_V_per_m2": -0.44, "asymmetry": 0.97, "isotope": "11B", "quadrupole_coupling_size_MHz": 0.434, "highest_NQR_line_MHz": 0.249}, "B2": {"Vzz_1e21_V_per_m2": -0.26, "asymmetry": 0.5, "isotope": "11B", "quadrupole_coupling_size_MHz": 0.255, "highest_NQR_line_MHz": 0.133}}}, "structure": {"cell": {"a": 2.837, "b": 2.922, "c": 11.085}, "sites": [["Mn", "2a", 0, 0, 0], ["Fe", "2a", 0, 0, 0.2928], ["Al", "2b", 0.5, 0, 0.6475], ["B", "2b", 0.5, 0, 0.441], ["B", "2b", 0.5, 0, 0.8537]], "relaxed_in": "r²SCAN", "starting_structure": "a calculated one from the Open Quantum Materials Database"}, "ground_state": {"method": "r²SCAN", "program": "dft", "energy_above_hull_meV_per_atom": 3, "magnetic_order": "antiferromagnetic"}, "notes_on_the_results": {"notes": ["By Löwdin's projections, Al's p orbital along the axis of Vzz holds 0.71 electrons, and the two across it 0.79 each on average. These counts move charge from anions to cations, so they compare only between sites with like neighbours, and to about 0.03 electron. In our tests an imbalance of under 0.2 electron followed the gradient poorly.", "At Mn, Fe, B1 and B2, a coarser mesh of k-points may change the gradient by up to a quarter, or by 0.04 × 10²¹ V/m² where it is small.", "Where the asymmetry is near 1, Vzz's sign and axis say little."]}, "run_times": {"this_property": ["r²SCAN single point with electric field gradients, 2 runs (10 atoms, spin-polarised): 98 s (2,160 k-points) and 3.1 min (4,752 k-points) on 16 vCPUs (AMD EPYC).", "r²SCAN single point (10 atoms, 1,120 k-points, spin-polarised): 58 s on 16 vCPUs (AMD EPYC).", "Together these used 91 vCPU-minutes."]}}